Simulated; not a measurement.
{"formula": "C15H14Cl2N2O2", "space_group": "P-1", "property": "relaxed structure and formation energy", "method": {"name": "r²SCAN+rVV10", "program": "dft", "known_error": "On molecular and organic crystals with hydrogen in our tests, none with a Hubbard U, it put 14 formation energies 0.1 eV per atom below their measured enthalpies, and made volumes 5% too small, on average. Its competing phases and elements may have used any of our builds. Put on one zero, their energies agreed within 0.13 meV per atom in nine of ten, but about one magnetic run in fifty ended in another state."}, "notes": ["The hull is built from a list of measured and predicted phases of these elements, in the same method. Most of those were relaxed by a learned potential and then loosely by DFT, which in a few left the potential's cell as it was.", "The formation energy leaves out zero-point energy, which matters with so much hydrogen, and in our tests those of compounds rich in N–H bonds lay 0.06 to 0.19 eV per atom below their measured enthalpies.", "The cohesive energy is relative to free atoms, and not to free molecules.", "An organic compound can lie far above the hull and still keep, since its bonds change only over high barriers.", "The groups are judged by their atoms' distances, and leave out bonds to metals.", "A label such as C1 counts that element's sites, in the structure's order.", "The formation energy is relative to graphite, H₂ molecules, O₂ molecules, N₂ molecules and Cl₂ molecules.", "Our list of phases has no other structure of this formula, so none was compared.", "In a crystal of molecules, the gap in r²SCAN+rVV10 was typically 35 to 45% narrower than by G₀W₀ in our tests."], "structure": {"cell": {"a": 7.061, "b": 8.684, "c": 12.584, "alpha": 90.26, "beta": 87.96, "gamma": 68.71}, "sites": [["C", "2i", 0.0237, 0.3073, 0.4338], ["C", "2i", 0.0455, 0.1576, 0.8893], ["C", "2i", 0.0743, 0.5931, 0.6616], ["C", "2i", 0.0656, 0.7101, 0.0303], ["C", "2i", 0.1146, 0.63, 0.8547], ["C", "2i", 0.203, 0.5573, 0.0595], ["C", "2i", 0.2279, 0.0568, 0.5804], ["C", "2i", 0.2276, 0.0273, 0.4716], ["C", "2i", 0.2561, 0.4743, 0.8762], ["C", "2i", 0.3014, 0.4366, 0.9819], ["C", "2i", 0.332, 0.9284, 0.6467], ["C", "2i", 0.3347, 0.8683, 0.43], ["C", "2i", 0.4461, 0.2703, 0.0128], ["C", "2i", 0.4374, 0.7723, 0.6033], ["C", "2i", 0.4414, 0.7403, 0.4948], ["H", "2i", -0.0249, 0.795, 0.1912], ["H", "2i", 0.0067, 0.9465, 0.1049], ["H", "2i", 0.0399, 0.1967, 0.2501], ["H", "2i", 0.0966, 0.6855, 0.5067], ["H", "2i", 0.1248, 0.3619, 0.4689], ["H", "2i", 0.1519, 0.1803, 0.6136], ["H", "2i", 0.2078, 0.1091, 0.905], ["H", "2i", 0.2313, 0.5319, 0.1428], ["H", "2i", 0.3246, 0.3861, 0.8123], ["H", "2i", 0.3328, 0.9508, 0.7313], ["H", "2i", 0.3613, 0.2016, 0.052], ["H", "2i", 0.472, 0.3799, 0.54], ["H", "2i", 0.4459, 0.7175, 0.9309], ["H", "2i", 0.469, 0.8018, 0.0562], ["O", "2i", 0.132, 0.1417, 0.4], ["O", "2i", 0.1667, 0.4438, 0.6509], ["N", "2i", 0.0232, 0.7465, 0.9285], ["N", "2i", 0.0511, 0.6825, 0.7525], ["Cl", "2i", 0.3333, 0.8344, 0.2947], ["Cl", "2i", 0.4308, 0.3889, 0.3148]], "relaxed_in": "r²SCAN+rVV10", "before_relaxation": {"source": "a measured one from the Crystallography Open Database", "space_group": "P-1", "cell": {"a": 7.445, "b": 8.79, "c": 12.549, "alpha": 89.28, "beta": 87.08, "gamma": 68.74}, "sites": [["C", "2i", 0.0223, 0.297, 0.4353], ["C", "2i", 0.0271, 0.1645, 0.8884], ["C", "2i", 0.0706, 0.6029, 0.6592], ["C", "2i", 0.0738, 0.7054, 0.0291], ["C", "2i", 0.111, 0.6314, 0.8535], ["C", "2i", 0.2042, 0.5543, 0.0558], ["C", "2i", 0.2271, 0.0471, 0.5805], ["C", "2i", 0.232, 0.0232, 0.4713], ["C", "2i", 0.2448, 0.4782, 0.8726], ["C", "2i", 0.2938, 0.4371, 0.9778], ["C", "2i", 0.3299, 0.9216, 0.6454], ["C", "2i", 0.344, 0.8709, 0.4289], ["C", "2i", 0.4333, 0.2717, 0.0054], ["C", "2i", 0.4399, 0.7719, 0.6012], ["C", "2i", 0.449, 0.7454, 0.4929], ["H", "2i", 0.0043, 0.7913, 0.1823], ["H", "2i", 0.015, 0.9271, 0.1008], ["H", "2i", 0.0203, 0.209, 0.2527], ["H", "2i", 0.0773, 0.7072, 0.512], ["H", "2i", 0.1032, 0.3473, 0.4691], ["H", "2i", 0.1531, 0.1496, 0.6104], ["H", "2i", 0.1655, 0.128, 0.8954], ["H", "2i", 0.2326, 0.5305, 0.1276], ["H", "2i", 0.3011, 0.4037, 0.8164], ["H", "2i", 0.3251, 0.938, 0.7196], ["H", "2i", 0.3631, 0.2073, 0.0375], ["H", "2i", 0.4745, 0.3566, 0.5367], ["H", "2i", 0.4774, 0.7169, 0.9444], ["H", "2i", 0.4956, 0.7826, 0.0588], ["O", "2i", 0.1369, 0.1368, 0.3998], ["O", "2i", 0.1621, 0.4568, 0.6471], ["N", "2i", 0.0269, 0.7445, 0.928], ["N", "2i", 0.0458, 0.6869, 0.7514], ["Cl", "2i", 0.352, 0.8421, 0.2925], ["Cl", "2i", 0.4287, 0.3871, 0.3177]]}}, "values": {"formation_energy_eV_per_atom": -0.174, "energy_above_hull_meV_per_atom": 270, "cohesive_energy_eV_per_atom": 4.92, "band_gap_eV": 3.45, "gap_is_direct": false, "least_direct_gap_eV": 3.55, "density_g_per_cm3": 1.5, "volume_Å3_per_atom": 10.26, "magnetic_order": "none", "covalent_groups_of_non_metals_per_formula_unit": {"C15H14Cl2N2O2": 1}, "dimensions_of_bonding": 0, "is_polar": false, "nearest_neighbours_Å": {"H–N": 1.01, "C–H": 1.08, "C–O": 1.23, "C–N": 1.33, "C–C": 1.38, "C–Cl": 1.73}, "neighbours": {"C1": "2 H at 1.09 and 1.10 Å (108° apart), 1 O at 1.42 Å and 1 C at 1.52 Å (O–C–C 109°)", "C2 and C13": "3 H at 1.09 to 1.10 Å and 1 C at 1.50 Å", "C3": "1 O at 1.23 Å, 1 N at 1.35 Å (O–C–N 126°) and 1 C at 1.52 Å", "C4": "1 N at 1.34 Å and 2 C at 1.39 and 1.50 Å", "C5": "2 N at 1.33 and 1.40 Å and 1 C at 1.39 Å", "C6, C7, C9, C11 and C15": "1 H at 1.08 Å and 2 C at 1.38 to 1.39 Å (C–C–C 118 to 120°)", "C8": "1 O at 1.35 Å and 2 C at 1.39 and 1.40 Å", "C10": "3 C (2 at 1.39 and 1 at 1.50 Å)", "C12 and C14": "2 C at 1.38 to 1.40 Å (121 to 122° apart) and 1 Cl at 1.73 to 1.74 Å", "H1, H2, H4, H5, H6, H7, H8, H9, H10, H11, H12, H13 and H14": "1 C at 1.08 to 1.10 Å", "H3": "1 N at 1.01 Å, facing 1 Cl at 3.14 Å (N–H···Cl 171°, beyond van der Waals contact), with 1 O to the side at 2.02 Å (N–H···O 109°)", "O1": "2 C at 1.35 and 1.42 Å (120° apart)", "O2": "1 C at 1.23 Å", "N1": "2 C at 1.33 and 1.34 Å (118° apart)", "N2": "1 H at 1.01 Å and 2 C at 1.35 and 1.40 Å (C–N–C 130°)", "Cl1 and Cl2": "1 C at 1.73 to 1.74 Å"}, "lowest_mixture_of_other_formulas": [{"formula": "C", "share_of_atoms": 0.414}, {"formula": "NH4Cl", "space_group": "P-43m", "share_of_atoms": 0.343, "formation_energy_eV_per_atom": -0.706, "structure_is_from": "the Materials Project"}, {"formula": "H2O", "space_group": "R-3", "share_of_atoms": 0.171, "formation_energy_eV_per_atom": -1.067, "structure_is_from": "the Materials Project"}, {"formula": "CH4", "space_group": "I-43m", "share_of_atoms": 0.071, "formation_energy_eV_per_atom": -0.258, "structure_is_from": "the Materials Project"}], "energy_above_that_mixture_meV_per_atom": 270}, "measured": ["Measured at an unlisted temperature: a = 7.445 Å, b = 8.790 Å, c = 12.549 Å, α = 89.28°, β = 87.08° and γ = 68.74° (Acta Crystallographica E, 2003; COD 2202434). The relaxed volume is 6.0% smaller. In the measured cell, the relaxed fractional coordinates put every atom but H within 0.18 Å of its measured place, and every H within 0.33 Å. A measured place of H is often rough, above all where it was found with X-rays, which hardly see H and put it too near the atom that it is bonded to."], "notes_on_the_results": {"notes": ["DFT reaches this structure both by itself and after a learned potential has taken the relaxation's first steps. No distortion of lower symmetry was looked for, except any that an order of spins or orbitals brings, so the crystal may be unstable against one.", "Its volume ends 6% smaller than in the measured structure from which it began. The calculation leaves out thermal and zero-point expansion.", "The strongest bonds, judged by their lengths, form separate C₁₅H₁₄O₂N₂Cl₂ groups, and the shortest contact between those is H–O at 2.37 Å. Between atoms other than H it is C–O at 3.16 Å.", "No moments survive from a start with parallel spins.", "The band gap is indirect, from the zone-boundary point k = (0, 0.5, −0.5) to the zone-boundary point k = (0.5, 0, 0.5). The least direct gap lies at a point near k = (−0.39, 0.2, 0.28). Here k is in the reciprocal axes of the conventional cell."]}, "run_times": {"relaxation_and_ground_state": ["The learned potential PET-MAD, first guess at the structure, which DFT may not use (70 atoms): 76 s on 4 vCPUs (AMD EPYC).", "r²SCAN+rVV10 single point, 2 runs (70 atoms, 12 k-points, spin-polarised): 12 to 16 s each on 16 vCPUs.", "r²SCAN+rVV10 relaxation, 4 runs (70 atoms): from 14 s (18 k-points, 2 steps) to 53 s (72 k-points, 2 steps) on 16 vCPUs, summing to 2.5 min.", "r²SCAN+rVV10 single point with band energies, 2 runs (70 atoms, 18 k-points): 18 s (bands at 51 k-points) and 85 s (bands at 94 k-points) on 16 vCPUs.", "Together these used 81 vCPU-minutes."]}}